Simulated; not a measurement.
{"subject": "A step of wet etching: the Si–O bond of Si(OSiH₃)₂F–OSiH₃, attacked in water by F⁻ with NH₄⁺, with 3 further water molecules", "context": "The cluster is a free molecule that stands for one site of SiO₂, with no lattice to hold it. The etchant is met in ammonium fluoride. Clusters and etchants are crossed systematically, so this needn't be a workable etch, and one step's rate isn't a film's etch rate.", "cluster_smiles": "F[Si:1](O[SiH3])(O[SiH3])[O:2][SiH3]", "etchant_smiles": "[F-:3].[NH4+]", "numbered_atoms": "1 is the centre, 2 leaves it, and 3 or an atom like it attacks. Protons on N, O, S and halogens are free to move, so the names are of the starting forms.", "total_charge": 0, "method": {"search": "A learned potential (OrbMol-v2), with a correction for the solvent that we fitted to DFT, searched at random for the complexes, intermediates and saddles, with protons passing directly or by way of the other molecules. It kept only paths on which the named etchant breaks the named bond, though a water may bind the centre too, and which leave the cluster's other bonds whole. So an attack by another of the molecules, on another bond or on a capping group may be faster. Most of that search ran on a quicker network that we taught to copy the potential, which then refined the lowest. All structures are closed shells, so no path by way of radicals, or of the solid's own electrons and holes, was searched.", "structures_and_vibrations": "B3LYP-D4 in PySCF, in a C-PCM continuum of water with SMD's radii (but at least 2 Å for metals), then converged the lowest candidates, followed each saddle downhill to both its ends by relaxations in short steps, and gave the vibrations, by differences of its forces. Its basis is def2-SVP on H to F, and def2-TZVP on heavier atoms without the main groups' f functions, with diffuse functions on N, chalcogens and halogens. Every structure, vibration and energy here is from DFT or beyond. ", "energies": "Final energies are single points by PySCF, in the def2-TZVPD basis with density fitting, in SMD's continuum of water at 25 °C, with SMD18's radii for Br and I and at least 2 Å for each metal. Elements past Kr have def2's scalar-relativistic core potentials, and there is no other relativity, no spin–orbit coupling and no counterpoise correction. The second continuum is C-PCM, with 1.2 times the van der Waals radii (1.32 Å for H, and at least 2.4 Å for metals) and no surface tensions. The values in a vacuum are on the same structures. There most ions with two or more negative charges don't bind their last electrons, which only the basis holds in. CCSD(T) is a composite estimate of its basis limit in a vacuum, with ωB97M-V's solvation energy added: Hartree–Fock in quadruple zeta, MP2's correlation extrapolated from triple and quadruple zeta (both by PySCF), and Psi4's DLPNO-CCSD(T) less its local MP2 in triple zeta, with its normal cut-offs, but for a tight one on pairs and looser ones on triples. The bases are jun-cc-pV(n+d)Z for H, B to F and Al to Cl, cc-pwCVnZ for the d block, and aug-cc-pwCVnZ less its highest diffuse shell for the heavier p block, with core potentials from Cu on. The d block's outer cores and the heavier p block's d shells are correlated, and other cores are frozen. On 14 small reactions of ours, the local approximation was 0.014 eV (0.6% of their mean size) from canonical CCSD(T) on average, and at most 0.04 eV (3%), and bound every complex a little too weakly.", "charges_and_bond_orders": "Charges, Wiberg's bond orders (both in intrinsic atomic orbitals) and frontier levels are ωB97M-V's in SMD. Atoms are numbered by their lines in that point's own structure, and angles are in degrees.", "free_energies": "A free energy adds to each method's energy the zero-point and thermal terms of a rigid rotor and harmonic oscillator, with Grimme's free-rotor entropy for soft modes, at 1 mol/L. Each state is the lowest arrangement that was found for it, with no symmetry number or entropy of conformers, so values are for one bond. Changes of conformer and of hydrogen bonds, the moves of protons away from an intermediate's centre or within the reactants' and products' complexes, and a metal's uptake of water are all taken to be fast.", "barriers_and_rates": "The barrier is the largest rise in free energy along the path, from the separate reactants, their complex, or any intermediate that is reached before that rise's top. B3LYP-D4, with estimated thermal terms, judges which minima off the path are so reached. But where such a minimum seemed deep enough to raise the barrier, and its way in lay within about 30 kJ/mol of that top, ωB97M-V at 25 °C settles it for all methods. Every method's barrier is along the path that is lowest by ωB97M-V, which needn't be its own lowest. Rates are Eyring's, with no tunnelling or recrossing. The continuum is that of pure water at 25 °C at every temperature, which is a rough stand-in for a hot or concentrated bath, and its own entropy is counted in the energy. Bringing molecules together costs a gas's entropy here, so a barrier from the separate reactants probably grows too fast with temperature, by roughly 15 kJ/mol in 100 K, and these rates give no reliable activation energy."}, "known_errors": "These calculations missed their check against measurements, in every method. On 31 measured rates of molecules in water, ωB97M-V's barriers are 13 kJ/mol (17%) off on average, which is over a hundredfold in rate. It orders 49 of 53 clearly different pairs of molecules' rates rightly, but its differences are about as far off as the measured ones are large. Against 19 etch rates of Si, Ge and their compounds, each taken as one site's barrier, it's 27 kJ/mol (30%) off, and orders only 16 of 21 clear pairs rightly, so it doesn't predict selectivities. Its 22 activation energies are 30 kJ/mol (51%) too low on average. No molecule tested an oxidation, fluoride's attack on Si, or any bond of Si or Ge but Si–O, and nothing tested HfO₂, ZrO₂, a low-k film or any III–V compound but AlN. For Si–O bonds, ωB97M-V's barriers are 13 kJ/mol (19%) too high on average for four methylsiloxanes with H₃O⁺ and OH⁻, but 30 (30%) too low against six etch rates of silica. In our own tests, three new searches in place of the one, with an earlier and less thorough way of following them up, moved 102 barriers by 4 kJ/mol (6%) on average, 13 of them by over 10, and by at most 26. Converging and vibrating the structures again in a triple-zeta basis on every atom moved 21 smaller cases' barriers by 1.2 kJ/mol (1.4%) on average, and by at most 4. The forces leave out the grid's response. Adding it, on a finer grid, moved 34 structures' free energies by 0.3 kJ/mol on average (0.4% of a typical barrier), and by at most 3.", "separate_reactants": {"about": "The zero of every level is the cluster alone at 1 mol/L, and the etchant together with its waters at 1 mol/L, each in the continuum. That leaves out the coming together of F⁻ and NH₄⁺ from a dilute bath, whose free energy is −6 kJ/mol by ωB97M-V at 1 mol/L, from three waters round each. The etchant's waters are arranged as in a further search, for forms with fewer hydrogen bonds, whose softer vibrations lower the free energy. ", "cluster": {"centre": "Si2", "centre's_charge": 2.02, "centre's_neighbours": [{"atoms": "Si2–O7", "group": "O(Si), which leaves", "length_ang": 1.605, "bond_order": 0.75, "charge": -1.02, "hydrogen_bonds_accepted": 0}, {"atoms": "Si2–F1", "group": "F", "length_ang": 1.605, "bond_order": 0.63, "charge": -0.58, "hydrogen_bonds_accepted": 0, "angle_from_the_leaving_atom": 107}, {"atoms": "Si2–O3", "group": "O(Si)", "length_ang": 1.606, "bond_order": 0.75, "charge": -1.02, "hydrogen_bonds_accepted": 0, "angle_from_the_leaving_atom": 112}, {"atoms": "Si2–O5", "group": "O(Si)", "length_ang": 1.606, "bond_order": 0.75, "charge": -1.02, "hydrogen_bonds_accepted": 0, "angle_from_the_leaving_atom": 112}], "highest_filled_eV": -11.24, "lowest_empty_eV": 0.705}, "etchant_with_its_waters": {"molecules": "F⁻ + NH₄⁺ + 3 H₂O", "highest_filled_eV": -11.274, "imaginary_modes_counted_as_real_per_cm": ["50i", "33i", "23i", "15i"]}}, "mechanism": "associative: the centre takes a new group, and the bond breaks afterwards", "lowest_path_found": [{"point": "the reactants' complex", "molecules": "Si₄H₉O₃F + F⁻ + NH₄⁺ + 3 H₂O", "free_energy_at_25_C_kJ_per_mol": {"ωB97M-V": 27.6, "PBE0-D3(BJ)": 29.7, "r²SCAN-D4": 25.2, "LC-ωPBE-D3(BJ)": 31.0, "ωB97M-V in C-PCM": 32.0}, "energy_without_thermal_terms_by_ωB97M-V_kJ_per_mol": -50.9, "centre": "Si2", "centre's_charge": 2.0, "centre's_neighbours": [{"atoms": "Si2–O7", "group": "O(Si), which leaves", "length_ang": 1.61, "bond_order": 0.74, "charge": -1.01, "hydrogen_bonds_accepted": 0}, {"atoms": "Si2–F1", "group": "F", "length_ang": 1.615, "bond_order": 0.61, "charge": -0.59, "hydrogen_bonds_accepted": 0, "angle_from_the_leaving_atom": 106}, {"atoms": "Si2–O3", "group": "O(Si)", "length_ang": 1.607, "bond_order": 0.75, "charge": -1.01, "hydrogen_bonds_accepted": 0, "angle_from_the_leaving_atom": 114}, {"atoms": "Si2–O5", "group": "O(Si)", "length_ang": 1.608, "bond_order": 0.75, "charge": -1.01, "hydrogen_bonds_accepted": 0, "angle_from_the_leaving_atom": 112}], "imaginary_modes_counted_as_real_per_cm": ["14i", "1i"]}, {"point": "saddle 1", "what": "Between the two ends of its descents, Si2–F9 forms.", "unstable_mode_per_cm": "110i", "that_mode_mostly_changes": ["Si2–F9"], "free_energy_at_25_C_kJ_per_mol": {"ωB97M-V": 36.5, "PBE0-D3(BJ)": 42.2, "r²SCAN-D4": 35.2, "LC-ωPBE-D3(BJ)": 44.6, "ωB97M-V in C-PCM": 33.3}, "energy_without_thermal_terms_by_ωB97M-V_kJ_per_mol": -47.9, "centre": "Si2", "centre's_charge": 1.97, "centre's_neighbours": [{"atoms": "Si2–O7", "group": "O(Si), which leaves", "length_ang": 1.624, "bond_order": 0.72, "charge": -1.02, "hydrogen_bonds_accepted": 0}, {"atoms": "Si2–F1", "group": "F", "length_ang": 1.641, "bond_order": 0.57, "charge": -0.61, "hydrogen_bonds_accepted": 0, "angle_from_the_leaving_atom": 101}, {"atoms": "Si2–O3", "group": "O(Si)", "length_ang": 1.62, "bond_order": 0.74, "charge": -1.01, "hydrogen_bonds_accepted": 0, "angle_from_the_leaving_atom": 116}, {"atoms": "Si2–O5", "group": "O(Si)", "length_ang": 1.621, "bond_order": 0.74, "charge": -1.01, "hydrogen_bonds_accepted": 0, "angle_from_the_leaving_atom": 117}, {"atoms": "Si2–F9", "group": "F", "length_ang": 2.335, "bond_order": 0.15, "charge": -0.65, "hydrogen_bonds_accepted": 2, "angle_from_the_leaving_atom": 81}], "other_imaginary_modes_counted_as_real_per_cm": ["6i"]}, {"point": "intermediate 1", "what": "an adduct", "molecules": "Si₄H₉O₃F₂⁻ + NH₄⁺ + 3 H₂O", "free_energy_at_25_C_kJ_per_mol": {"ωB97M-V": 14.6, "PBE0-D3(BJ)": 21.6, "r²SCAN-D4": 14.4, "LC-ωPBE-D3(BJ)": 24.3, "ωB97M-V in C-PCM": 10.6}, "energy_without_thermal_terms_by_ωB97M-V_kJ_per_mol": -75.1, "centre": "Si2", "centre's_charge": 1.93, "centre's_neighbours": [{"atoms": "Si2–O7", "group": "O(Si), which leaves", "length_ang": 1.672, "bond_order": 0.67, "charge": -1.0, "hydrogen_bonds_accepted": 1}, {"atoms": "Si2–F1", "group": "F", "length_ang": 1.717, "bond_order": 0.47, "charge": -0.61, "hydrogen_bonds_accepted": 1, "angle_from_the_leaving_atom": 89}, {"atoms": "Si2–O3", "group": "O(Si)", "length_ang": 1.657, "bond_order": 0.7, "charge": -1.01, "hydrogen_bonds_accepted": 0, "angle_from_the_leaving_atom": 121}, {"atoms": "Si2–O5", "group": "O(Si)", "length_ang": 1.672, "bond_order": 0.67, "charge": -1.01, "hydrogen_bonds_accepted": 1, "angle_from_the_leaving_atom": 118}, {"atoms": "Si2–F9", "group": "F", "length_ang": 1.746, "bond_order": 0.45, "charge": -0.62, "hydrogen_bonds_accepted": 0, "angle_from_the_leaving_atom": 90}]}, {"point": "saddle 2", "what": "Between the two ends of its descents, Si2–O11 forms.", "unstable_mode_per_cm": "61i", "that_mode_mostly_changes": ["Si2–O11"], "free_energy_at_25_C_kJ_per_mol": {"ωB97M-V": 48.6, "PBE0-D3(BJ)": 60.2, "r²SCAN-D4": 48.7, "LC-ωPBE-D3(BJ)": 59.6, "ωB97M-V in C-PCM": 45.2}, "energy_without_thermal_terms_by_ωB97M-V_kJ_per_mol": -44.1, "centre": "Si2", "centre's_charge": 1.92, "centre's_neighbours": [{"atoms": "Si2–O7", "group": "O(Si), which leaves", "length_ang": 1.72, "bond_order": 0.58, "charge": -1.01, "hydrogen_bonds_accepted": 0}, {"atoms": "Si2–F1", "group": "F", "length_ang": 1.686, "bond_order": 0.53, "charge": -0.63, "hydrogen_bonds_accepted": 0, "angle_from_the_leaving_atom": 166}, {"atoms": "Si2–O3", "group": "O(Si)", "length_ang": 1.709, "bond_order": 0.61, "charge": -0.99, "hydrogen_bonds_accepted": 1, "angle_from_the_leaving_atom": 89}, {"atoms": "Si2–O5", "group": "O(Si)", "length_ang": 1.68, "bond_order": 0.63, "charge": -1.01, "hydrogen_bonds_accepted": 1, "angle_from_the_leaving_atom": 99}, {"atoms": "Si2–F9", "group": "F", "length_ang": 1.679, "bond_order": 0.55, "charge": -0.6, "hydrogen_bonds_accepted": 0, "angle_from_the_leaving_atom": 89}, {"atoms": "Si2–O11", "group": "OH₂", "length_ang": 2.943, "bond_order": 0.06, "charge": -0.8, "hydrogen_bonds_accepted": 0, "angle_from_the_leaving_atom": 89}]}, {"point": "intermediate 2", "what": "an adduct", "molecules": "Si₄H₁₁O₄F₂⁻ + NH₄⁺ + 2 H₂O", "free_energy_at_25_C_kJ_per_mol": {"ωB97M-V": 41.6, "PBE0-D3(BJ)": 54.2, "r²SCAN-D4": 39.6, "LC-ωPBE-D3(BJ)": 51.4, "ωB97M-V in C-PCM": 37.2}, "energy_without_thermal_terms_by_ωB97M-V_kJ_per_mol": -59.9, "centre": "Si2", "centre's_charge": 1.88, "centre's_neighbours": [{"atoms": "Si2–O7", "group": "O(Si), which leaves", "length_ang": 1.73, "bond_order": 0.56, "charge": -1.01, "hydrogen_bonds_accepted": 0}, {"atoms": "Si2–F1", "group": "F", "length_ang": 1.699, "bond_order": 0.51, "charge": -0.64, "hydrogen_bonds_accepted": 0, "angle_from_the_leaving_atom": 174}, {"atoms": "Si2–O3", "group": "O(Si)", "length_ang": 1.749, "bond_order": 0.54, "charge": -1.0, "hydrogen_bonds_accepted": 1, "angle_from_the_leaving_atom": 90}, {"atoms": "Si2–O5", "group": "O(Si)", "length_ang": 1.736, "bond_order": 0.56, "charge": -1.0, "hydrogen_bonds_accepted": 1, "angle_from_the_leaving_atom": 95}, {"atoms": "Si2–F9", "group": "F", "length_ang": 1.709, "bond_order": 0.51, "charge": -0.63, "hydrogen_bonds_accepted": 0, "angle_from_the_leaving_atom": 90}, {"atoms": "Si2–O11", "group": "OH₂", "length_ang": 2.012, "bond_order": 0.33, "charge": -0.69, "hydrogen_bonds_accepted": 0, "angle_from_the_leaving_atom": 89}]}, {"point": "saddle 3", "what": "Between the two ends of its descents, H29 moves from O12 to O5, H31 moves from O13 to O12 and H32 moves from O11 to O13.", "unstable_mode_per_cm": "559i", "that_mode_mostly_changes": ["O13–H31", "O12–H31"], "free_energy_at_25_C_kJ_per_mol": {"ωB97M-V": 82.6, "PBE0-D3(BJ)": 85.4, "r²SCAN-D4": 66.2, "LC-ωPBE-D3(BJ)": 84.3, "ωB97M-V in C-PCM": 82.7}, "energy_without_thermal_terms_by_ωB97M-V_kJ_per_mol": -10.2, "centre": "Si2", "centre's_charge": 1.86, "centre's_neighbours": [{"atoms": "Si2–O7", "group": "O(Si), which leaves", "length_ang": 1.75, "bond_order": 0.54, "charge": -1.03, "hydrogen_bonds_accepted": 0}, {"atoms": "Si2–F1", "group": "F", "length_ang": 1.723, "bond_order": 0.49, "charge": -0.65, "hydrogen_bonds_accepted": 0, "angle_from_the_leaving_atom": 92}, {"atoms": "Si2–O3", "group": "O(Si)", "length_ang": 1.782, "bond_order": 0.51, "charge": -0.99, "hydrogen_bonds_accepted": 1, "angle_from_the_leaving_atom": 89}, {"atoms": "Si2–O5", "group": "O(Si)", "length_ang": 1.799, "bond_order": 0.48, "charge": -0.98, "hydrogen_bonds_accepted": 1, "angle_from_the_leaving_atom": 90}, {"atoms": "Si2–F9", "group": "F", "length_ang": 1.732, "bond_order": 0.48, "charge": -0.64, "hydrogen_bonds_accepted": 0, "angle_from_the_leaving_atom": 177}, {"atoms": "Si2–O11", "group": "OH", "length_ang": 1.801, "bond_order": 0.52, "charge": -0.85, "hydrogen_bonds_accepted": 1, "angle_from_the_leaving_atom": 93}], "other_changing_bonds": [{"atoms": "O5–H29", "length_ang": 1.477, "bond_order": 0.2}, {"atoms": "O11–H32", "length_ang": 1.48, "bond_order": 0.22}, {"atoms": "O12–H29", "length_ang": 1.044, "bond_order": 0.63}, {"atoms": "O12–H31", "length_ang": 1.166, "bond_order": 0.46}, {"atoms": "O13–H31", "length_ang": 1.257, "bond_order": 0.38}, {"atoms": "O13–H32", "length_ang": 1.048, "bond_order": 0.62}]}, {"point": "intermediate 3", "what": "an adduct", "molecules": "Si₄H₁₁O₄F₂⁻ + NH₄⁺ + 2 H₂O", "free_energy_at_25_C_kJ_per_mol": {"ωB97M-V": 62.1, "PBE0-D3(BJ)": 73.5, "r²SCAN-D4": 60.1, "LC-ωPBE-D3(BJ)": 68.7, "ωB97M-V in C-PCM": 58.6}, "energy_without_thermal_terms_by_ωB97M-V_kJ_per_mol": -36.8, "note": "It's the same molecule as intermediate 4, but for its conformer and any protons away from the centre, with a like group named as the one that leaves. So no saddle need be crossed between them.", "centre": "Si2", "centre's_charge": 1.88, "centre's_neighbours": [{"atoms": "Si2–O7", "group": "O(Si), which leaves", "length_ang": 1.753, "bond_order": 0.54, "charge": -1.01, "hydrogen_bonds_accepted": 1}, {"atoms": "Si2–F1", "group": "F", "length_ang": 1.714, "bond_order": 0.5, "charge": -0.64, "hydrogen_bonds_accepted": 0, "angle_from_the_leaving_atom": 175}, {"atoms": "Si2–O3", "group": "OH(Si)", "length_ang": 1.953, "bond_order": 0.35, "charge": -0.83, "hydrogen_bonds_accepted": 0, "angle_from_the_leaving_atom": 89}, {"atoms": "Si2–O5", "group": "O(Si)", "length_ang": 1.741, "bond_order": 0.55, "charge": -1.0, "hydrogen_bonds_accepted": 0, "angle_from_the_leaving_atom": 91}, {"atoms": "Si2–F9", "group": "F", "length_ang": 1.701, "bond_order": 0.51, "charge": -0.64, "hydrogen_bonds_accepted": 0, "angle_from_the_leaving_atom": 94}, {"atoms": "Si2–O11", "group": "OH", "length_ang": 1.747, "bond_order": 0.57, "charge": -0.88, "hydrogen_bonds_accepted": 1, "angle_from_the_leaving_atom": 88}]}, {"point": "intermediate 4", "what": "an adduct", "molecules": "Si₄H₁₁O₄F₂⁻ + NH₄⁺ + 2 H₂O", "free_energy_at_25_C_kJ_per_mol": {"ωB97M-V": 60.2, "PBE0-D3(BJ)": 71.5, "r²SCAN-D4": 58.1, "LC-ωPBE-D3(BJ)": 66.9, "ωB97M-V in C-PCM": 56.8}, "energy_without_thermal_terms_by_ωB97M-V_kJ_per_mol": -36.2, "note": "It's the same molecule as intermediate 3, but for its conformer and any protons away from the centre, with a like group named as the one that leaves. So no saddle need be crossed between them.", "centre": "Si2", "centre's_charge": 1.88, "centre's_neighbours": [{"atoms": "Si2–O7", "group": "OH(Si), which leaves", "length_ang": 1.949, "bond_order": 0.35, "charge": -0.83, "hydrogen_bonds_accepted": 0}, {"atoms": "Si2–F1", "group": "F", "length_ang": 1.702, "bond_order": 0.51, "charge": -0.64, "hydrogen_bonds_accepted": 0, "angle_from_the_leaving_atom": 176}, {"atoms": "Si2–O3", "group": "O(Si)", "length_ang": 1.753, "bond_order": 0.54, "charge": -1.01, "hydrogen_bonds_accepted": 1, "angle_from_the_leaving_atom": 89}, {"atoms": "Si2–O5", "group": "O(Si)", "length_ang": 1.742, "bond_order": 0.55, "charge": -1.0, "hydrogen_bonds_accepted": 0, "angle_from_the_leaving_atom": 83}, {"atoms": "Si2–F9", "group": "F", "length_ang": 1.715, "bond_order": 0.5, "charge": -0.64, "hydrogen_bonds_accepted": 0, "angle_from_the_leaving_atom": 87}, {"atoms": "Si2–O11", "group": "OH", "length_ang": 1.747, "bond_order": 0.57, "charge": -0.88, "hydrogen_bonds_accepted": 1, "angle_from_the_leaving_atom": 88}]}, {"point": "saddle 4", "what": "Between the two ends of its descents, Si2–O7 breaks.", "unstable_mode_per_cm": "51i", "that_mode_mostly_changes": ["Si2–O7"], "free_energy_at_25_C_kJ_per_mol": {"ωB97M-V": 67.5, "PBE0-D3(BJ)": 78.8, "r²SCAN-D4": 66.4, "LC-ωPBE-D3(BJ)": 78.8, "ωB97M-V in C-PCM": 60.8}, "energy_without_thermal_terms_by_ωB97M-V_kJ_per_mol": -30.0, "centre": "Si2", "centre's_charge": 1.91, "centre's_neighbours": [{"atoms": "Si2–O7", "group": "OH(Si), which leaves", "length_ang": 2.418, "bond_order": 0.15, "charge": -0.87, "hydrogen_bonds_accepted": 0}, {"atoms": "Si2–F1", "group": "F", "length_ang": 1.663, "bond_order": 0.55, "charge": -0.62, "hydrogen_bonds_accepted": 0, "angle_from_the_leaving_atom": 176}, {"atoms": "Si2–O3", "group": "O(Si)", "length_ang": 1.726, "bond_order": 0.57, "charge": -1.0, "hydrogen_bonds_accepted": 1, "angle_from_the_leaving_atom": 85}, {"atoms": "Si2–O5", "group": "O(Si)", "length_ang": 1.71, "bond_order": 0.6, "charge": -1.01, "hydrogen_bonds_accepted": 0, "angle_from_the_leaving_atom": 82}, {"atoms": "Si2–F9", "group": "F", "length_ang": 1.709, "bond_order": 0.51, "charge": -0.61, "hydrogen_bonds_accepted": 0, "angle_from_the_leaving_atom": 80}, {"atoms": "Si2–O11", "group": "OH", "length_ang": 1.726, "bond_order": 0.62, "charge": -0.87, "hydrogen_bonds_accepted": 1, "angle_from_the_leaving_atom": 83}]}, {"point": "the products' complex", "molecules": "Si₃H₇O₃F₂⁻ + SiH₄O + NH₄⁺ + 2 H₂O", "free_energy_at_25_C_kJ_per_mol": {"ωB97M-V": 27.0, "PBE0-D3(BJ)": 32.9, "r²SCAN-D4": 25.1, "LC-ωPBE-D3(BJ)": 37.2, "ωB97M-V in C-PCM": 24.3}, "energy_without_thermal_terms_by_ωB97M-V_kJ_per_mol": -62.4, "centre": "Si2", "centre's_charge": 1.93, "centre's_neighbours": [{"atoms": "Si2–O7", "group": "OH(Si), which leaves", "length_ang": 3.608, "bond_order": 0, "charge": -0.91, "hydrogen_bonds_accepted": 1}, {"atoms": "Si2–F1", "group": "F", "length_ang": 1.716, "bond_order": 0.48, "charge": -0.64, "hydrogen_bonds_accepted": 0}, {"atoms": "Si2–O3", "group": "O(Si)", "length_ang": 1.683, "bond_order": 0.64, "charge": -1.0, "hydrogen_bonds_accepted": 1}, {"atoms": "Si2–O5", "group": "O(Si)", "length_ang": 1.665, "bond_order": 0.68, "charge": -1.02, "hydrogen_bonds_accepted": 0}, {"atoms": "Si2–F9", "group": "F", "length_ang": 1.724, "bond_order": 0.48, "charge": -0.64, "hydrogen_bonds_accepted": 0}, {"atoms": "Si2–O11", "group": "OH", "length_ang": 1.677, "bond_order": 0.69, "charge": -0.88, "hydrogen_bonds_accepted": 1}]}], "barrier": {"at_25_C_kJ_per_mol": {"ωB97M-V": 82.6, "PBE0-D3(BJ)": 85.4, "r²SCAN-D4": 66.4, "LC-ωPBE-D3(BJ)": 84.3, "ωB97M-V in C-PCM": 82.7}, "range_over_the_methods_kJ_per_mol": 19.0, "that_range_as_percent_of_ωB97M-V's_barrier": 23, "by_ωB97M-V_it_runs": "from the separate reactants to saddle 3", "its_parts_by_ωB97M-V_kJ_per_mol": {"energy_in_a_vacuum": -39.8, "the_continuum": 29.6, "zero_point_energy": 10.6, "thermal_enthalpy": -15.6, "minus_T_times_entropy": 97.8}, "the_same_rise_by_the_structures'_B3LYP-D4_kJ_per_mol": 104.4}, "rates": [{"celsius": 25, "barrier_by_ωB97M-V_kJ_per_mol": 82.6, "log10_of_the_rate_per_second_with_1_mol_per_L_of_etchant_with_its_parts_together": {"ωB97M-V": -1.7, "PBE0-D3(BJ)": -2.2, "r²SCAN-D4": 1.2, "LC-ωPBE-D3(BJ)": -2.0, "ωB97M-V in C-PCM": -1.7}}, {"celsius": 80, "barrier_by_ωB97M-V_kJ_per_mol": 98.4, "log10_of_the_rate_per_second_with_1_mol_per_L_of_etchant_with_its_parts_together": {"ωB97M-V": -1.7, "PBE0-D3(BJ)": -2.1, "r²SCAN-D4": 0.7, "LC-ωPBE-D3(BJ)": -1.9, "ωB97M-V in C-PCM": -1.7}}], "another_path": {"mechanism": "associative: the centre takes a new group, and the bond breaks afterwards", "points": ["the reactants' complex", "saddle 1", "intermediate 1", {"point": "saddle 5", "what": "Between the two ends of its descents, Si2–O7 breaks.", "unstable_mode_per_cm": "39i", "that_mode_mostly_changes": ["Si2–O7"], "free_energy_at_25_C_kJ_per_mol": {"ωB97M-V": 84.1, "PBE0-D3(BJ)": 84.7, "r²SCAN-D4": 77.4, "LC-ωPBE-D3(BJ)": 92.1, "ωB97M-V in C-PCM": 81.5}, "energy_without_thermal_terms_by_ωB97M-V_kJ_per_mol": -5.0, "centre": "Si2", "centre's_charge": 2.02, "centre's_neighbours": [{"atoms": "Si2–O7", "group": "O(Si), which leaves", "length_ang": 2.532, "bond_order": 0.14, "charge": -1.03, "hydrogen_bonds_accepted": 2}, {"atoms": "Si2–F1", "group": "F", "length_ang": 1.601, "bond_order": 0.63, "charge": -0.57, "hydrogen_bonds_accepted": 0, "angle_from_the_leaving_atom": 76}, {"atoms": "Si2–O3", "group": "O(Si)", "length_ang": 1.6, "bond_order": 0.76, "charge": -1.01, "hydrogen_bonds_accepted": 0, "angle_from_the_leaving_atom": 82}, {"atoms": "Si2–O5", "group": "O(Si)", "length_ang": 1.604, "bond_order": 0.76, "charge": -1.01, "hydrogen_bonds_accepted": 0, "angle_from_the_leaving_atom": 81}, {"atoms": "Si2–F9", "group": "F", "length_ang": 1.628, "bond_order": 0.59, "charge": -0.6, "hydrogen_bonds_accepted": 0, "angle_from_the_leaving_atom": 173}]}, "the products' complex"], "barrier_at_25_C_kJ_per_mol": {"ωB97M-V": 84.1, "PBE0-D3(BJ)": 84.7, "r²SCAN-D4": 77.4, "LC-ωPBE-D3(BJ)": 92.1, "ωB97M-V in C-PCM": 81.5}}, "net_reaction": {"about": "That bond's reaction with the neutral reagent, between separate molecules in the continuum with no explicit water, each at 1 mol/L but for water, which is pure. Against eight measured equilibria, ωB97M-V's net reactions are 28 kJ/mol (109%) too favourable for the four in which HF replaces a borate's OH, and 6 (47%) off on average for the rest. Against the NBS tables (Wagman et al., J. Phys. Chem. Ref. Data 11, Suppl. 2, 1982), ωB97M-V in SMD hydrates a lone HF 14 kJ/mol (43%) too weakly, and a water 4 kJ/mol (16%) too strongly, which by itself makes the side with HF too high.", "smiles": "F + F[Si](O[SiH3])(O[SiH3])O[SiH3] >> F[Si](F)(O[SiH3])O[SiH3] + O[SiH3]", "free_energy_at_25_C_kJ_per_mol": {"ωB97M-V": -23.7, "PBE0-D3(BJ)": -21.8, "r²SCAN-D4": -26.6, "LC-ωPBE-D3(BJ)": -19.7, "CCSD(T)": -23.1, "ωB97M-V in C-PCM": -20.4}, "energy_without_thermal_terms_by_ωB97M-V_kJ_per_mol": -16.1}, "other_saddles_or_held_points": {"about": "These are the structures' own B3LYP-D4 energies, with no thermal terms, above the reactants' complex. None is on the paths above.", "list": [{"between": ["intermediate 4", "intermediate 2"], "is_a_saddle": true, "energy_kJ_per_mol": 57.1, "changing_bonds_ang": ["O–H 1.49", "O–H 1.48", "O–H 1.04", "O–H 1.17", "O–H 1.05", "O–H 1.25"]}, {"between": ["intermediate 3", "intermediate 1"], "is_a_saddle": true, "energy_kJ_per_mol": 60.5, "changing_bonds_ang": ["Si–O 1.85", "O–H 1.50", "O–H 1.50", "O–H 1.04", "O–H 1.18", "O–H 1.24", "O–H 1.04"]}]}, "starts_in_the_search": 9166, "series": ["Si–OSiH₃, with F or OSiH₃ on the centre, in which what changes is the number of OSiH₃ groups on the centre", "Si(OSiH₃)₂R–OSiH₃, in which what changes is the group R on the centre", "Si(OSiH₃)₂F–OSiH₃ with each etchant"], "structures_ang": {"the separate cluster": ["F -1.086 2.367 -0.563", "Si -0.433 0.937 -0.238", "O 0.934 1.213 0.558", "Si 2.558 0.988 0.772", "O -1.490 0.125 0.658", "Si -1.911 -0.629 2.069", "O -0.168 0.209 -1.644", "Si -0.313 -1.086 -2.662", "H 3.202 2.317 0.859", "H 2.765 0.236 2.030", "H 3.104 0.226 -0.376", "H -2.403 -1.984 1.737", "H -2.980 0.158 2.723", "H -0.724 -0.715 2.952", "H 1.004 -1.755 -2.765", "H -0.735 -0.583 -3.988", "H -1.322 -2.026 -2.122"], "the reactants' complex": ["F -2.185 1.313 2.865", "Si -1.102 0.819 1.775", "O -0.182 2.109 1.507", "Si 1.085 2.815 0.712", "O -0.336 -0.411 2.474", "Si 1.124 -1.100 2.836", "O -1.957 0.340 0.499", "Si -3.016 0.695 -0.719", "F 0.978 -0.054 -0.103", "N -0.431 -2.247 -0.468", "O -1.041 -1.676 -3.186", "O 0.363 0.571 -2.558", "O 3.551 -0.457 -0.208", "H 2.368 2.182 1.081", "H 0.872 2.790 -0.750", "H 1.101 4.226 1.167", "H 1.025 -1.600 4.228", "H 2.209 -0.100 2.746", "H 1.379 -2.240 1.930", "H -2.408 1.690 -1.632", "H -3.301 -0.562 -1.442", "H -4.265 1.246 -0.140", "H 0.157 -1.385 -0.267", "H 0.117 -3.097 -0.308", "H -0.734 -2.205 -1.466", "H -1.252 -2.260 0.144", "H -0.529 -2.175 -3.839", "H -0.544 -0.826 -3.060", "H -0.160 1.386 -2.548", "H 0.598 0.399 -1.604", "H 3.941 0.103 0.478", "H 2.574 -0.287 -0.144"], "saddle 1": ["F -2.974 -1.551 -2.302", "Si -1.747 -1.167 -1.283", "O -2.473 -0.003 -0.420", "Si -2.173 0.947 0.902", "O -1.519 -2.615 -0.593", "Si -0.500 -3.343 0.488", "O -0.617 -0.682 -2.345", "Si -0.270 -0.726 -3.956", "F -0.037 -0.629 0.213", "N 1.360 1.263 -1.000", "O 2.184 3.142 0.934", "O 1.154 -0.466 2.526", "O 0.972 2.165 3.172", "H -3.425 1.720 1.102", "H -1.077 1.908 0.658", "H -1.927 0.145 2.119", "H -0.897 -4.774 0.481", "H 0.915 -3.253 0.067", "H -0.685 -2.820 1.858", "H -0.244 -2.129 -4.434", "H -1.281 0.041 -4.722", "H 1.064 -0.108 -4.131", "H 0.818 0.483 -0.536", "H 1.716 1.941 -0.285", "H 0.744 1.759 -1.652", "H 2.146 0.872 -1.528", "H 3.141 3.160 1.089", "H 1.789 2.828 1.788", "H 0.679 -0.559 1.658", "H 0.675 -1.047 3.135", "H 1.463 2.310 3.994", "H 1.025 1.188 3.004"], "intermediate 1": ["F -0.506 1.021 0.319", "Si 0.993 0.247 0.002", "O 1.714 1.156 1.186", "Si 3.241 1.250 1.797", "O 0.297 -1.228 0.370", "Si 0.953 -2.739 0.548", "O 0.917 0.784 -1.579", "Si 1.998 0.668 -2.830", "F 2.512 -0.545 -0.336", "N -2.480 -1.023 -0.498", "O -4.036 0.045 1.621", "O -1.747 1.073 2.727", "O -1.785 0.990 -2.405", "H 3.670 -0.041 2.386", "H 3.209 2.277 2.866", "H 4.216 1.669 0.761", "H 2.012 -2.746 1.583", "H -0.163 -3.614 0.984", "H 1.492 -3.254 -0.732", "H 2.217 -0.741 -3.232", "H 3.291 1.304 -2.484", "H 1.384 1.400 -3.963", "H -1.544 -1.203 -0.091", "H -2.361 -0.321 -1.261", "H -1.230 1.119 1.894", "H -3.113 -0.644 0.243", "H -2.867 -1.891 -0.878", "H -4.614 0.768 1.333", "H -3.284 0.487 2.088", "H -1.773 1.982 3.060", "H -0.840 1.010 -2.137", "H -1.775 0.740 -3.341"], "saddle 2": ["F 0.823 0.959 1.184", "Si 0.644 -0.471 0.309", "O -0.443 0.357 -0.717", "Si -1.006 -0.126 -2.194", "O -0.311 -1.218 1.472", "Si -0.978 -2.727 1.523", "O 0.716 -1.747 -0.841", "Si 1.861 -2.765 -1.413", "F 2.230 -0.814 0.740", "N -1.581 1.062 2.737", "O 2.342 1.158 -1.457", "O -1.397 2.624 0.341", "O 0.893 3.545 -1.064", "H -1.895 0.980 -2.640", "H -1.820 -1.362 -2.125", "H 0.065 -0.284 -3.205", "H -1.934 -2.934 0.409", "H -1.708 -2.823 2.810", "H 0.066 -3.778 1.475", "H 2.997 -2.033 -2.028", "H 1.225 -3.607 -2.458", "H 2.396 -3.659 -0.355", "H -0.993 1.446 3.484", "H -1.163 0.173 2.395", "H -2.525 0.893 3.101", "H -1.616 1.737 1.940", "H 1.850 1.993 -1.286", "H -1.097 1.782 -0.096", "H -2.228 2.864 -0.096", "H 1.392 4.210 -0.565", "H 0.093 3.369 -0.522", "H 3.101 1.196 -0.859"], "intermediate 2": ["F 0.855 1.075 1.265", "Si 0.770 -0.293 0.261", "O -0.532 0.456 -0.635", "Si -1.217 -0.093 -2.023", "O -0.254 -1.094 1.411", "Si -0.750 -2.652 1.493", "O 0.795 -1.604 -0.867", "Si 1.903 -2.614 -1.495", "F 2.242 -0.836 0.939", "N -1.715 1.002 2.550", "O 1.965 0.756 -0.972", "O -1.291 2.814 0.287", "O 1.108 3.286 -1.152", "H -2.243 0.922 -2.387", "H -1.916 -1.392 -1.868", "H -0.264 -0.184 -3.157", "H -1.648 -3.034 0.374", "H -1.513 -2.797 2.761", "H 0.390 -3.603 1.526", "H 3.088 -1.892 -2.031", "H 1.268 -3.356 -2.616", "H 2.390 -3.612 -0.506", "H -1.277 1.312 3.423", "H -1.194 0.170 2.173", "H -2.693 0.756 2.735", "H -1.668 1.768 1.849", "H 1.680 1.716 -1.038", "H -1.058 1.923 -0.103", "H -2.090 3.101 -0.180", "H 1.704 3.924 -0.730", "H 0.281 3.315 -0.620", "H 2.886 0.762 -0.667"], "saddle 3": ["F 0.418 2.145 1.237", "Si -0.068 0.829 0.236", "O -0.511 -0.128 1.674", "Si -2.000 -0.469 2.250", "O -0.624 -0.481 -0.865", "Si 0.127 -1.923 -1.090", "O 1.525 0.109 0.294", "Si 2.968 0.533 -0.310", "F -1.682 1.456 0.214", "N 1.594 -1.380 2.765", "O 0.336 1.828 -1.205", "O -2.582 0.080 -2.334", "O -1.435 2.099 -2.984", "H -1.822 -1.488 3.321", "H -2.908 -1.048 1.226", "H -2.675 0.705 2.864", "H -0.821 -2.758 -1.878", "H 0.412 -2.642 0.176", "H 1.381 -1.822 -1.878", "H 3.067 0.372 -1.786", "H 3.999 -0.352 0.299", "H 3.337 1.940 0.009", "H 0.765 -0.873 2.322", "H 2.312 -0.698 3.030", "H 1.303 -1.904 3.596", "H 1.993 -2.027 2.077", "H 0.611 2.712 -0.925", "H -3.378 0.290 -1.817", "H -1.840 -0.213 -1.659", "H -1.026 2.009 -3.859", "H -2.113 1.073 -2.724", "H -0.666 2.025 -2.276"], "intermediate 3": ["F 1.327 2.010 -1.030", "Si 0.184 0.901 -0.395", "O 1.601 -0.439 -0.487", "Si 2.025 -1.243 -1.904", "O -0.187 0.324 -1.996", "Si -0.683 0.990 -3.395", "O -0.865 -0.304 0.324", "Si -2.041 -1.172 -0.414", "F -1.030 2.093 -0.423", "N -1.458 1.614 2.744", "O 0.723 1.289 1.221", "O 2.463 -1.435 1.731", "O -0.066 -1.395 2.682", "H 3.236 -2.014 -1.522", "H 0.989 -2.192 -2.353", "H 2.385 -0.281 -2.962", "H -0.589 -0.048 -4.455", "H 0.152 2.149 -3.807", "H -2.096 1.450 -3.324", "H -2.814 -1.837 0.671", "H -2.986 -0.331 -1.191", "H -1.516 -2.241 -1.300", "H -0.393 -0.998 1.832", "H -1.377 2.340 3.462", "H -2.237 1.843 2.118", "H -1.648 0.712 3.194", "H 3.013 -0.820 2.240", "H 1.356 2.019 1.224", "H -0.555 1.537 2.173", "H 1.980 -0.782 0.396", "H -0.484 -2.267 2.735", "H 1.593 -1.473 2.210"], "intermediate 4": ["F 1.118 1.604 -1.387", "Si 0.453 0.108 -0.921", "O -0.088 0.713 0.634", "Si -1.360 1.695 0.943", "O -1.098 0.446 -1.637", "Si -1.635 1.230 -2.957", "O -0.374 -1.606 -0.501", "Si -1.866 -2.087 -1.114", "F 1.000 -0.620 -2.374", "N 2.845 1.603 1.332", "O 1.900 -0.446 -0.114", "O 0.830 -0.580 2.841", "O 0.629 -2.908 1.489", "H -1.389 2.901 0.077", "H -1.208 2.151 2.352", "H -2.672 1.008 0.840", "H -3.084 0.936 -3.108", "H -0.944 0.800 -4.202", "H -1.475 2.703 -2.834", "H -1.852 -2.085 -2.589", "H -2.001 -3.488 -0.639", "H -2.989 -1.301 -0.571", "H 0.035 -2.150 0.260", "H 2.536 0.762 0.746", "H 2.350 1.585 2.230", "H 3.855 1.579 1.505", "H 0.169 -0.438 3.534", "H 2.523 -0.854 -0.730", "H 2.606 2.470 0.839", "H 0.493 -0.081 2.050", "H -0.020 -3.507 1.888", "H 0.713 -2.144 2.119"], "saddle 4": ["F 2.138 -0.269 1.959", "Si 1.175 -0.422 0.611", "O -0.346 0.009 1.303", "Si -1.524 -1.032 1.806", "O 0.767 -2.070 0.813", "Si 1.372 -3.516 0.375", "O -0.086 -0.701 -1.433", "Si 0.695 -0.686 -2.898", "F 2.434 -0.870 -0.453", "N -0.678 2.610 2.095", "O 1.322 1.203 0.045", "O -0.572 2.893 -0.736", "O -2.258 0.846 -1.314", "H -2.620 -0.151 2.296", "H -1.106 -1.887 2.943", "H -2.078 -1.874 0.721", "H 1.279 -3.752 -1.089", "H 2.794 -3.680 0.782", "H 0.572 -4.564 1.061", "H 1.620 0.466 -3.022", "H -0.326 -0.582 -3.973", "H 1.445 -1.949 -3.051", "H -0.754 3.113 1.193", "H -1.540 2.726 2.639", "H 0.114 2.979 2.631", "H -0.521 1.592 1.864", "H 2.131 1.336 -0.468", "H 0.186 2.269 -0.544", "H -0.258 3.503 -1.419", "H -2.690 0.935 -2.177", "H -1.759 1.691 -1.181", "H -0.928 -0.165 -1.380"], "the products' complex": ["F -0.227 -2.372 -0.514", "Si 0.490 -1.248 0.566", "O 1.429 -0.632 -0.687", "Si 1.618 -1.153 -2.247", "O 1.093 -2.503 1.479", "Si 2.041 -2.586 2.821", "O -2.055 0.440 -1.355", "Si -2.985 -0.316 -2.491", "F 1.194 -0.092 1.634", "N -0.685 2.697 -0.294", "O -1.036 -0.611 0.846", "O 2.064 2.053 -0.511", "O -1.314 1.722 2.349", "H 0.373 -1.007 -3.036", "H 2.661 -0.282 -2.843", "H 2.084 -2.559 -2.298", "H 1.391 -1.952 3.995", "H 3.365 -1.955 2.597", "H 2.246 -4.026 3.115", "H -2.401 -1.620 -2.892", "H -4.364 -0.553 -1.989", "H -3.041 0.591 -3.661", "H 0.345 2.545 -0.403", "H -1.203 2.005 -0.870", "H -0.935 3.650 -0.576", "H -0.941 2.537 0.699", "H 2.551 2.286 0.293", "H -1.752 -0.051 -0.539", "H 1.930 1.078 -0.457", "H -0.683 1.881 3.069", "H -1.068 0.157 1.458", "H -2.188 1.875 2.741"], "saddle 5": ["F 1.434 0.950 -0.113", "Si 0.183 1.924 -0.331", "O -0.522 1.835 -1.765", "Si -0.794 1.247 -3.279", "O -0.723 2.214 0.960", "Si -2.099 1.864 1.805", "O -0.849 -0.372 -0.059", "Si -2.251 -0.965 -0.597", "F 1.011 3.322 -0.443", "N 1.223 -1.769 -1.104", "O 0.088 -1.333 2.206", "O 3.597 -1.334 0.390", "O 2.545 -0.352 2.715", "H -0.687 -0.230 -3.279", "H -2.149 1.663 -3.699", "H 0.219 1.816 -4.199", "H -3.202 1.529 0.877", "H -2.446 3.090 2.560", "H -1.863 0.754 2.751", "H -2.052 -2.207 -1.409", "H -3.185 -1.334 0.510", "H -2.992 -0.010 -1.475", "H 0.420 -1.199 -0.689", "H 1.390 -1.470 -2.069", "H 0.974 -2.763 -1.111", "H 2.098 -1.634 -0.547", "H -0.558 -1.149 2.903", "H -0.306 -0.938 1.367", "H 3.282 -0.976 1.259", "H 4.096 -2.135 0.611", "H 2.511 0.616 2.689", "H 1.608 -0.651 2.566"]}, "run_times": ["search by a learned potential (OrbMol-v2) plus a model of solvation (32 atoms): 847 s on 32 vCPUs (Intel Xeon).", "convergence of saddles, with the descents to their ends, by B3LYP-D4 in C-PCM water, in PySCF, 7 runs (32 atoms): 560 to 1,110 s each on 16 vCPUs (AMD EPYC, Intel Xeon).", "relaxation of the lowest candidates by B3LYP-D4 in C-PCM water, in PySCF, 6 runs (32 atoms): 481 to 904 s each on 16 vCPUs (AMD EPYC, Intel Xeon).", "vibrations by B3LYP-D4 in C-PCM water, in PySCF, 11 runs (32 atoms): 815 to 1,283 s each on 32 vCPUs (AMD EPYC, Intel Xeon).", "def2-TZVPD single points in PySCF, in four functionals in SMD water, and in ωB97M-V also in C-PCM and a vacuum, 13 runs (32 atoms): 651 to 967 s each on 8 vCPUs (AMD EPYC, Intel Xeon).", "search by a learned potential (OrbMol-v2) plus a model of solvation, 3 runs (13 to 17 atoms): 125 to 397 s each on 16 vCPUs (AMD EPYC).", "relaxation of the lowest candidates by B3LYP-D4 in C-PCM water, in PySCF (17 atoms): 213 s on 8 vCPUs (AMD EPYC).", "vibrations by B3LYP-D4 in C-PCM water, in PySCF, 2 runs (13 to 17 atoms): 110 to 227 s each on 16 vCPUs (AMD EPYC, Intel Xeon).", "relaxation of the lowest candidates by B3LYP-D4 in C-PCM water, in PySCF, 4 runs (2 to 15 atoms): 12 to 272 s each on 4 vCPUs (AMD EPYC).", "vibrations by B3LYP-D4 in C-PCM water, in PySCF, 3 runs (2 to 15 atoms): 7 to 250 s each on 4 vCPUs (AMD EPYC).", "search by a learned potential (OrbMol-v2) plus a model of solvation, 2 runs (2 to 6 atoms): 11 to 18 s each on 4 vCPUs (AMD EPYC).", "def2-TZVPD single points in PySCF, in four functionals in SMD water, and in ωB97M-V also in C-PCM and a vacuum, 5 runs (2 to 17 atoms): 11 to 256 s each on 4 vCPUs (AMD EPYC)."]}